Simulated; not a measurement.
{"formula": "CaAl2Se4", "space_group": "Cccm", "property": "Bader charges", "method": {"name": "r²SCAN+rVV10, with Bader's analysis of the density", "program": "our DFT code", "known_error": "In our tests on over 100 crystals, our DFT code's and VASP's mean charges of an element differed by 0.01 e in the median, and by about 0.3 e at most, in perchlorates, where our DFT code's match a calculation with all the electrons."}, "notes": ["A Bader charge is not an oxidation state: in a salt it's usually smaller, and in an alloy it also counts how the atoms share the space.", "Our own script averages the atoms' charges, and gives any maximum of the density on a bond between two like atoms of a non-metal or metalloid to those atoms.", "The remaining notes are on the crystal's structure and ground state.", "The gap in r²SCAN+rVV10 is typically 20 to 30% too narrow, by our tests."], "caution": "The crystal's structure or ground state is in some doubt; see the notes after the results.", "values": {"mean_charges_e": {"Ca": 1.56, "Al": 2.23, "Se": -1.51}, "mean_basin_volumes_Å3": {"Ca": 15.0, "Al": 5.9, "Se": 36.5}}, "structure": {"cell": {"a": 6.209, "b": 10.594, "c": 10.605}, "sites": [["Ca", "4a", 0, 0, 0.25], ["Al", "8l", 0.0013, 0.2613, 0], ["Se", "8k", 0.25, 0.25, 0.1724], ["Se", "8l", 0.2327, 0.9215, 0]], "relaxed_in": "r²SCAN+rVV10", "starting_structure": "a calculated one from the Materials Project"}, "ground_state": {"method": "r²SCAN+rVV10", "program": "our DFT code", "energy_above_hull_meV_per_atom": 6, "magnetic_order": "none"}, "notes_on_the_results": {"notes": ["The remaining notes are on the crystal's structure and ground state.", "The crystal lies 6 meV per atom above another structure of this formula, one from OQMD in space group Fddd."]}, "run_times": {"this_property": ["Our DFT code, r²SCAN+rVV10 single point with Bader charges (14 atoms, 108 k-points): 36 s on 4 vCPUs (AMD EPYC)."]}}